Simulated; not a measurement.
{"formula": "PtGe", "space_group": "Pnma", "property": "relaxed structure and ground state", "method": {"name": "PBE", "program": "dft", "in_general": "The crystal is relaxed with density functional theory in a plane-wave PAW code, using PBE, a GGA functional, with spin. DFT starts from a learned potential's guess (PET-MAD or PET-OMat) where that lies near the starting structure, and from the starting structure too where the guess goes far. A few collinear magnetic orders are tried wherever a moment survives, and the relaxation keeps the starting symmetry unless such an order lowers it. All this is at 0 K, for perfectly ordered crystals, without zero-point energy, spin–orbit coupling, a Hubbard U or long-range dispersion forces."}, "values": {"volume_Å3_per_atom": 16.88, "density_g_per_cm3": 13.17, "formation_energy_eV_per_atom": -0.467, "band_gap_eV": 0.0, "magnetic_order": "none"}, "structure": {"cell": {"a": 5.829, "b": 3.751, "c": 6.175}, "sites": [["Pt", "4c", 0.002, 0.25, 0.1926], ["Ge", "4c", 0.3134, 0.25, 0.9119]], "relaxed_in": "PBE", "starting_structure": "a measured one from the Crystallography Open Database", "before_relaxation": {"space_group": "Pnma", "cell": {"a": 5.719, "b": 3.697, "c": 6.084}, "sites": [["Pt", "4c", 0.0005, 0.25, 0.1908], ["Ge", "4c", 0.315, 0.25, 0.91]]}}, "measured": ["Measured at an unlisted temperature: a = 5.719 Å, b = 3.697 Å and c = 6.084 Å (Graeber et al., Acta Crystallographica B 29, 1991, 1973; COD 2107071). The relaxed volume is 5.0% larger. In the measured cell, the relaxed fractional coordinates put every atom within 0.02 Å of its measured place."], "notes_on_the_results": {"notes": ["Relaxed PtGe: space group Pnma, 8 atoms in the primitive cell, 16.88 Å³ per atom, 13.17 g/cm³", "Neighbours: Pt has 6 Ge at 2.51 to 2.70 Å and 4 Pt (2 at 3.00 and 2 at 3.03 Å). Ge has 6 Pt at 2.51 to 2.70 Å. The shortest Ge–Ge distance is 3.07 Å.", "Formation energy: −0.467 eV per atom, from fcc Pt (space group Fm-3m) and Ge (space group Fd-3m).", "Magnetism: no moments. No lower state came from starting with parallel spins.", "Band gap (PBE): none, so it is a metal. Its electrons could fill whole bands, but these overlap the next by at least 1.46 eV. The density of states at the Fermi level, averaged over about 0.1 eV, is 0.26 per eV per atom."]}, "run_times": {"this_calculation": ["PBE single point, 5 runs (8 atoms): from 5 s (240 k-points, light settings) to 23 s (648 k-points) on 4 vCPUs, summing to 69 s.", "PBE relaxation (8 atoms, 300 k-points, 5 steps): 21 s on 4 vCPUs (Intel Xeon).", "PBE relaxation (8 atoms, 648 k-points, 4 steps): 23 s on 16 vCPUs (AMD EPYC).", "PBE single point with band energies (8 atoms, 320 k-points, bands at 285 k-points): 22 s on 4 vCPUs (Intel Xeon).", "Together these used 14 vCPU-minutes."]}}